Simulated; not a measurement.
{"formula": "BaCu2P2S6", "space_group": "P-1", "property": "Seebeck coefficient against doping and temperature", "of": {"carriers": "electrons"}, "method": {"name": "Boltzmann equation at a constant relaxation time, on HSE06's bands with spin–orbit coupling, as our own script fitted them to its levels and r²SCAN's", "program": "The DFT code and BoltzTraP2 26.3.1", "known_error": "In our only tests with gaps over 1 eV in r²SCAN, on three oxides and TiCoSb, whose gaps reach 2.2 eV, it fell short of all 14 measured coefficients, typically by a third."}, "notes": ["BoltzTraP2 interpolated the bands from 604 k-points that symmetry leaves distinct, and misses further points near the edges by about 1 meV.", "Each mass is that of one parabolic band with as many electrons and the same conductivity or Seebeck coefficient.", "The values without an axis are for grains of all orientations side by side. In so low a symmetry the axes are the conductivity's principal ones, which are found anew at each doping and temperature.", "While one sign of carrier conducts, the coefficient depends on how the relaxation time changes with energy, and not on its length. The second set of values has scattering in proportion to the density of states, which in doped crystals missed measurements by more, nearly always falling short, and sometimes had the wrong sign.", "The highest power factor is sought among the dopings of 10¹⁷ to 10²¹ per cm³ that give the coefficient the carriers' own sign, and leave the Fermi level within 0.5 eV of the gap.", "Doping only moves the Fermi level in the static crystal's bands, which is crude at 10²¹ per cm³. Phonon drag and polarons are left out, and whether the crystal can be so doped or so heated isn't calculated.", "The remaining notes are on the crystal's structure and ground state.", "r²SCAN puts Cu's and Ag's filled d levels too high, so such a compound's gap is typically 0.6 to 1.1 eV too narrow, and can close."], "structure": {"cell": {"a": 6.139, "b": 6.161, "c": 8.112, "alpha": 70.87, "beta": 80.43, "gamma": 62.43}, "sites": [["Ba", "1a", 0, 0, 0], ["Cu", "2i", 0.2182, 0.0914, 0.3797], ["P", "2i", 0.4997, 0.5032, 0.3581], ["S", "2i", 0.195, 0.8228, 0.6596], ["S", "2i", 0.1921, 0.4873, 0.3172], ["S", "2i", 0.4969, 0.8434, 0.2115]], "relaxed_in": "r²SCAN", "starting_structure": "a calculated one from the Alexandria database"}, "values": {"net_doping_per_cm3": [1e+18, 1e+19, 1e+20, 1e+21], "seebeck_coefficient_microvolt_per_K": {"300 K": [-568, -371, -185, -55], "600 K": [-660, -462, -268, -97], "900 K": [-706, -508, -311, -124]}, "seebeck_coefficient_with_scattering_by_density_of_states_microvolt_per_K": {"300 K": [-504, -309, -132, -32], "600 K": [-600, -403, -211, -59], "900 K": [-653, -454, -259, -84]}, "seebeck_coefficient_by_axis_microvolt_per_K": {"best conducting": {"300 K": [-569, -372, -186, -58], "600 K": [-663, -465, -271, -100], "900 K": [-709, -511, -314, -126]}, "second": {"300 K": [-567, -370, -182, -53], "600 K": [-656, -458, -264, -100], "900 K": [-706, -507, -311, -130]}, "third": {"300 K": [-567, -370, -184, -51], "600 K": [-658, -460, -265, -86], "900 K": [-699, -501, -304, -111]}}, "conductivity_over_relaxation_time_1e18_per_ohm_m_s": {"300 K": [0.036, 0.36, 3.5, 30], "600 K": [0.032, 0.32, 3.2, 27], "900 K": [0.029, 0.29, 2.8, 24]}, "conductivity_over_relaxation_time_by_axis_1e18_per_ohm_m_s": {"best conducting": {"300 K": [0.054, 0.54, 5.4, 47], "600 K": [0.05, 0.5, 5.0, 44], "900 K": [0.045, 0.45, 4.5, 39]}, "second": {"300 K": [0.028, 0.28, 2.8, 22], "600 K": [0.025, 0.25, 2.5, 20], "900 K": [0.022, 0.22, 2.1, 19]}, "third": {"300 K": [0.024, 0.24, 2.4, 20], "600 K": [0.022, 0.22, 2.1, 18], "900 K": [0.019, 0.19, 1.9, 15]}}, "fermi_level_above_the_conduction_band_bottom_eV": {"300 K": [-0.1, -0.04, 0.03, 0.18], "600 K": [-0.27, -0.15, -0.02, 0.17], "900 K": [-0.45, -0.27, -0.09, 0.14]}, "conductivity_mass_in_electron_masses": {"300 K": [0.79, 0.79, 0.8, 0.96], "600 K": [0.87, 0.87, 0.88, 1.0], "900 K": [0.98, 0.98, 1.0, 1.2]}, "seebeck_mass_in_electron_masses": {"300 K": [1.8, 1.8, 1.8, 1.9], "600 K": [1.8, 1.8, 1.8, 1.7], "900 K": [1.7, 1.7, 1.7, 1.6]}, "highest_power_factor_over_relaxation_time_1e10_W_per_m_K2_s": {"300 K": 13, "600 K": 31, "900 K": 42}, "doping_at_that_power_factor_per_cm3": {"300 K": 2e+20, "600 K": 4e+20, "900 K": 5e+20}, "seebeck_coefficient_at_that_power_factor_microvolt_per_K": {"300 K": -132, "600 K": -155, "900 K": -175}, "gap_of_these_bands_eV": 2.95}, "ground_state": {"method": "r²SCAN", "program": "dft", "energy_above_hull_meV_per_atom": 77, "magnetic_order": "none"}, "notes_on_the_results": {"notes": ["The bands are r²SCAN's, corrected by a fit to HSE06's own levels at 44 k-points. Near the edges the fit misses a point that is left out of it by about 6 meV, on average.", "The bands have a gap of 2.95 eV, against a gap of 2.05 eV in r²SCAN with spin–orbit coupling.", "Within 0.3 eV of their bottom, the conduction bands have minima at a point near k = (0.31, −0.26, 0.15) (2 valleys) and at the zone-boundary point k = (0, 0, 0.5) (one valley, 0.02 eV higher). Here k is in the reciprocal axes of the conventional cell. Valleys with a barrier of under 15 meV between them count as one."]}, "run_times": {"this_property": ["r²SCAN+SOC single point with band energies, 9 runs (11 atoms, 40 k-points): from 13 s (bands at 10 k-points) to 62 s (bands at 115 k-points) on 16 vCPUs (Intel Xeon), summing to 5.8 min.", "Gaussian-process model of a hybrid's correction to the bands, 3 runs: 3 to 4 s each on 4 vCPUs (AMD EPYC), summing to 10 s.", "HSE06+SOC single point with band energies, 2 runs (11 atoms, 18 k-points, light settings): 95 s (bands at 15 k-points) and 2.9 min (bands at 19 k-points) on 16 vCPUs (Intel Xeon).", "BoltzTraP2, band interpolation and Boltzmann transport (11 atoms, 11 bands, 604 irreducible k-points): 8 s on 4 vCPUs (AMD EPYC).", "BoltzTraP2, band interpolation and search for valleys (11 atoms, 11 bands, 604 irreducible k-points): 4 s on 4 vCPUs (AMD EPYC).", "Together these used 2.8 vCPU-hours."]}}